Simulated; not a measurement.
{"formula": "Na2PrSmSe4", "space_group": "P2/m", "property": "relaxed structure and formation energy", "method": {"name": "r²SCAN+rVV10", "program": "our DFT code"}, "notes": ["A learned potential took the relaxation's first steps, and DFT finished it. No distortion of lower symmetry was looked for, except any that an order of spins or orbitals brings, so the crystal may be unstable against one.", "The hull is built from a list of measured and predicted phases of these elements, in the same method. Most of those were relaxed by a learned potential and then loosely by DFT, which in a few left the potential's cell as it was.", "A label such as Na1 counts that element's sites, in the structure's order.", "The formation energy is relative to bcc Na, double hcp Pr, rhombohedral Sm and trigonal Se.", "Our list of phases has no other structure of this formula, so none was compared.", "Pr and Sm are calculated as trivalent, with their 4f electrons held in the core, so those moments and levels are left out. Their PAW files are pslibrary's, regenerated with an added f projector that was set by agreement with VASP.", "Holding 4f in the core leaves false steps in formation energy from one lanthanide to the next. The energy above the hull mostly cancels these steps. A frozen 4f shell overstates the lanthanides' contraction. In our r²SCAN tests against measured cells, insulators' volumes were typically 2% too large with Pr or Nd and 1 to 2% too small with Dy to Tm, against 0.5% too large with Y, La or Lu. Sm's empty 4f level may really lie below the conduction band, and narrow the gap.", "The gap in r²SCAN+rVV10 is usually too narrow, unless a real 4f level lies inside it."], "values": {"formation_energy_eV_per_atom": -1.96, "energy_above_hull_meV_per_atom": 2, "band_gap_eV": 2.06, "gap_is_direct": false, "least_direct_gap_eV": 2.08, "density_g_per_cm3": 5.07, "volume_Å3_per_atom": 26.73, "magnetic_order_without_4f_moments": "none", "dimensions_of_bonding": 3, "is_polar": false, "nearest_neighbours_Å": {"Sm–Se": 2.93, "Pr–Se": 2.97, "Na–Se": 3.01}, "neighbours": {"Na1": "6 Se at 3.05 Å [NaSe₆ octahedron]", "Na2": "6 Se at 3.01 Å [NaSe₆ octahedron]", "Pr": "6 Se at 2.97 Å [PrSe₆ octahedron]", "Sm": "6 Se at 2.93 Å [SmSe₆ octahedron]", "Se1": "1 Sm at 2.93 Å, 2 Pr at 2.97 Å and 3 Na (2 at 3.01 and 1 at 3.05 Å)", "Se2": "2 Sm at 2.93 Å, 1 Pr at 2.97 Å and 3 Na (1 at 3.01 and 2 at 3.05 Å)"}, "lowest_mixture_of_other_formulas": [{"formula": "NaPrSe2", "space_group": "R-3m", "share_of_atoms": 0.5, "formation_energy_eV_per_atom": -1.947, "structure_is_from": "the Materials Project"}, {"formula": "NaSmSe2", "space_group": "R-3m", "share_of_atoms": 0.5, "formation_energy_eV_per_atom": -1.978, "structure_is_from": "the Materials Project"}], "energy_above_that_mixture_meV_per_atom": 2}, "structure": {"cell": {"a": 7.339, "b": 4.236, "c": 7.301, "beta": 109.57}, "sites": [["Na", "1a", 0, 0, 0], ["Na", "1e", 0.5, 0.5, 0], ["Pr", "1f", 0, 0.5, 0.5], ["Sm", "1g", 0.5, 0, 0.5], ["Se", "2m", 0.2518, 0, 0.7411], ["Se", "2n", 0.2584, 0.5, 0.2615]], "relaxed_in": "r²SCAN+rVV10", "before_relaxation": {"source": "a calculated one from the Alexandria database", "space_group": "P2/m", "cell": {"a": 7.404, "b": 4.275, "c": 7.44, "beta": 109.39}, "sites": [["Na", "1a", 0, 0, 0], ["Na", "1e", 0.5, 0.5, 0], ["Pr", "1f", 0, 0.5, 0.5], ["Sm", "1g", 0.5, 0, 0.5], ["Se", "2m", 0.2498, 0, 0.7368], ["Se", "2n", 0.2592, 0.5, 0.2654]]}}, "notes_on_the_results": {"notes": ["Through its 6 Se, Na1 shares edges with 6 Na, 4 Pr and 2 Sm, and corners with 6 Sm. Through its 6 Se, Na2 shares edges with 6 Na, 2 Pr and 4 Sm, and corners with 6 Pr. Through its 6 Se, Pr shares edges with 6 Na, 2 Pr and 4 Sm, and corners with 6 Na. Through its 6 Se, Sm shares edges with 6 Na, 4 Pr and 2 Sm, and corners with 6 Na.", "No moments survive from a start with parallel spins.", "The band gap is indirect, from Γ to the zone-boundary point k = (0.5, 0.5, −0.5). The least direct gap lies at Γ. Here k is in the reciprocal axes of the conventional cell."], "on_the_method": {"known_error": "On compounds with a large volume per atom in our tests, it missed measured formation enthalpies by 0.06 eV per atom and volumes by 1.7% on average. Its competing phases and elements may have used any of our builds. Put on one zero, their energies agreed within 0.13 meV per atom in nine of ten, but about one magnetic run in fifty ended in another state."}}, "run_times": {"relaxation_and_ground_state": ["The learned potential PET-OMat, first guess at the structure, which DFT may not use (8 atoms): 9 s on 4 vCPUs (AMD EPYC).", "Our DFT code, r²SCAN+rVV10 single point, 2 runs (8 atoms): 21 s (48 k-points, spin-polarised) and 21 s (200 k-points) on 4 vCPUs (Intel Xeon).", "Our DFT code, r²SCAN+rVV10 relaxation (8 atoms, 48 k-points, 6 steps): 32 s on 4 vCPUs (Intel Xeon).", "Our DFT code, r²SCAN+rVV10 single point with band energies (8 atoms, 48 k-points, bands at 114 k-points): 10 s on 16 vCPUs (Intel Xeon).", "Our DFT code, r²SCAN+rVV10 single point with band energies (8 atoms, 48 k-points, bands at 10 k-points): 12 s on 4 vCPUs (Intel Xeon).", "Together these used 9.0 vCPU-minutes."]}}